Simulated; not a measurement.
{"formula": "Mn2OF3", "space_group": "Imma", "property": "band gap and magnetic moments under pressure", "method": {"name": "r²SCAN+U (U = 1.7 eV on Mn), from cells of slightly less and more volume with the shape and atoms relaxed, at 0 K", "program": "dft", "known_error": "In our tests of r²SCAN on nine mostly stiff crystals without moments, the gap's dE/d ln V was on average 1.0 eV from the measured one and its dE/dP 7 meV per GPa, though a soft crystal's error per GPa can be many times that, and those tests say nothing of a magnet's slopes."}, "notes": ["The remaining notes are on the crystal's structure and ground state.", "In our tests on five chlorides and bromides, the gap in r²SCAN with a U was up to 1.5 eV too narrow. We have tested no fluoride, whose gap may be several eV too narrow.", "r²SCAN+U can choose the wrong magnetic order, or give one to a crystal that really has none."], "structure": {"cell": {"a": 6.246, "b": 6.862, "c": 6.685}, "sites": [["Mn", "4c", 0.25, 0.25, 0.25], ["Mn", "4e", 0, 0.25, 0.7109], ["O", "4e", 0, 0.25, 0.4123], ["F", "4e", 0, 0.25, 0.0284], ["F", "8g", 0.25, 0.5436, 0.25]], "relaxed_in": "r²SCAN+U (U = 1.7 eV on Mn)", "starting_structure": "a calculated one from the Materials Project"}, "values": {"gap_slope_with_pressure_meV_per_GPa": -14.3, "gap_slope_with_log_volume_eV": 1.79, "least_direct_gap_slope_with_log_volume_eV": 2.0, "log_moment_slope_with_log_volume": 0.07, "hydrostatic_bulk_modulus_GPa": 125}, "ground_state": {"method": "r²SCAN+U", "program": "dft", "energy_above_hull_meV_per_atom": 31, "band_gap_eV": 0.34, "magnetic_order": "ferromagnetic"}, "notes_on_the_results": {"notes": ["With 1% less and more volume (steps of 0.01 in ln V), and the shape and atoms relaxed, in the same magnetic order, the pressure changes by +1.28 and −1.22 GPa, which is a bulk modulus of 125 GPa. Each 1% of volume changes a by 0.16%, b by 0.44% and c by 0.40%.", "The r²SCAN+U gap changes by −18 meV when squeezed and by +17 meV when stretched, so dE/d ln V is 1.79 eV and dE/dP is −14.3 meV per GPa.", "The least direct gap changes by −20 meV when squeezed and by +20 meV when stretched, so its dE/d ln V is 2.00 eV and its dE/dP is −16.0 meV per GPa.", "The integral of the spin density's size, which is 1.53 μB per atom, changes by −0.07% when squeezed and by +0.08% when stretched, so d ln m/d ln V is 0.07. The net moment doesn't change."]}, "run_times": {"this_property": ["r²SCAN+U relaxation in a fixed cell, 6 runs (12 atoms, 256 k-points, spin-polarised): from 13 s (2 steps) to 24 s (4 steps) on 16 vCPUs (AMD EPYC), summing to 1.8 min.", "r²SCAN+U single point with band energies, 3 runs (12 atoms, 256 k-points, bands at 56 k-points, spin-polarised): 10 to 12 s each on 16 vCPUs (AMD EPYC), summing to 33 s.", "Together these used 37 vCPU-minutes."]}}